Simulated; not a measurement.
{"formula": "RhPd2Ag", "space_group": "R-3m", "property": "band gap", "method": {"name": "HSE06, without phonons or spin–orbit coupling", "program": "dft", "known_error": "In our tests HSE06 closed several narrow gaps, of up to 0.3 eV, and an optical one of 0.75 eV. A zero can also be false where the real crystal has a lower symmetry."}, "notes": ["The remaining notes are on the crystal's structure and ground state.", "r²SCAN can give a metal moments that are too large, or that the real one lacks, and can choose the wrong order."], "caution": "The crystal's structure or ground state is in some doubt; see the notes after the results.", "values": {"band_gap_eV": 0.0}, "structure": {"cell": {"a": 2.777, "c": 27.367}, "sites": [["Rh", "3a", 0, 0, 0], ["Pd", "6c", 0, 0, 0.2526], ["Ag", "3b", 0, 0, 0.5]], "relaxed_in": "r²SCAN", "starting_structure": "a calculated one from the Alexandria database"}, "ground_state": {"method": "r²SCAN", "program": "dft", "energy_above_hull_meV_per_atom": 78, "band_gap_eV": 0.0, "magnetic_order": "ferromagnetic"}, "notes_on_the_results": {"notes": ["Neither spin has a gap at the Fermi level in HSE06.", "The remaining notes are on the crystal's structure and ground state.", "The ground state leaves out spin–orbit coupling, which is strong on Rh, and can change or remove the moments, and with them the order and any gap."]}, "run_times": {"this_property": ["HSE06 single point with band energies (4 atoms, 256 k-points, bands at 5 k-points, spin-polarised): 24 s on 16 vCPUs (AMD EPYC).", "HSE06 single point (4 atoms, 256 k-points, spin-polarised): 14 s on 16 vCPUs (AMD EPYC).", "Together these used 10 vCPU-minutes."]}}